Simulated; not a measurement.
{"formula": "CaLaB5O10", "space_group": "P2_1/c", "property": "electric field gradients and quadrupole couplings", "method": {"name": "r²SCAN", "program": "dft", "known_error": "In our tests on 74 crystals, 83 quadrupole couplings of various elements lay typically 10% from the measured ones, and within 25% four times in five, though small ones can be far off."}, "notes": ["The gradients are for atoms at rest. Vzz is the tensor's principal value of largest size. A coupling is the size of eQVzz/h, for the isotope's tabulated quadrupole moment Q (Stone, IAEA, INDC(NDS)-0833, 2021). A site's number counts its element's sites in the structure's order.", "The remaining notes are on the crystal's structure and ground state.", "The gap in r²SCAN is typically 20 to 30% too narrow, by our tests."], "caution": "Some of these results are doubtful; see the notes after them.", "structure": {"cell": {"a": 8.818, "b": 7.974, "c": 13.027, "beta": 132.37}, "sites": [["Ca", "4e", 0.007, 0.0891, 0.1201], ["La", "4e", 0.4653, 0.6807, 0.7689], ["B", "4e", 0.0309, 0.6717, 0.094], ["B", "4e", 0.1608, 0.0826, 0.7403], ["B", "4e", 0.2246, 0.5279, 0.9431], ["B", "4e", 0.3518, 0.1031, 0.9965], ["B", "4e", 0.4133, 0.169, 0.3986], ["O", "4e", 0.0513, 0.6409, 0.8619], ["O", "4e", 0.0835, 0.6727, 0.5836], ["O", "4e", 0.1689, 0.1219, 0.483], ["O", "4e", 0.1925, 0.5661, 0.19], ["O", "4e", 0.2093, 0.0337, 0.8679], ["O", "4e", 0.2747, 0.0306, 0.3615], ["O", "4e", 0.2991, 0.221, 0.771], ["O", "4e", 0.365, 0.0497, 0.1015], ["O", "4e", 0.4081, 0.6053, 0.0781], ["O", "4e", 0.475, 0.2323, 0.0174]], "relaxed_in": "r²SCAN", "starting_structure": "a guess, made by putting other elements into another crystal's structure, and relaxing or resizing it with learned potentials"}, "values": {"sites": {"Ca": {"Vzz_1e21_V_per_m2": 3.24, "asymmetry": 0.79, "isotope": "43Ca", "quadrupole_coupling_size_MHz": 3.2, "highest_NQR_line_MHz": 0.639}, "La": {"Vzz_1e21_V_per_m2": -11.6, "asymmetry": 0.95, "isotope": "139La", "quadrupole_coupling_size_MHz": 57.6, "highest_NQR_line_MHz": 11.1}, "B1": {"Vzz_1e21_V_per_m2": 2.57, "asymmetry": 0.2, "Vzz_axis": "at 90° to its shortest bond (to O)", "isotope": "11B", "quadrupole_coupling_size_MHz": 2.53, "highest_NQR_line_MHz": 1.27}, "B2": {"Vzz_1e21_V_per_m2": 0.33, "asymmetry": 0.79, "Vzz_axis": "at 35° to its shortest bond (to O)", "isotope": "11B", "quadrupole_coupling_size_MHz": 0.325, "highest_NQR_line_MHz": 0.178}, "B3": {"Vzz_1e21_V_per_m2": -0.49, "asymmetry": 0.62, "Vzz_axis": "at 23° to its shortest bond (to O)", "isotope": "11B", "quadrupole_coupling_size_MHz": 0.476, "highest_NQR_line_MHz": 0.253}, "B4": {"Vzz_1e21_V_per_m2": 2.5, "asymmetry": 0.28, "Vzz_axis": "at 88° to its shortest bond (to O)", "isotope": "11B", "quadrupole_coupling_size_MHz": 2.46, "highest_NQR_line_MHz": 1.25}, "B5": {"Vzz_1e21_V_per_m2": 0.46, "asymmetry": 0.47, "Vzz_axis": "at 89° to its shortest bond (to O)", "isotope": "11B", "quadrupole_coupling_size_MHz": 0.45, "highest_NQR_line_MHz": 0.233}, "O1": {"Vzz_1e21_V_per_m2": 9.55, "asymmetry": 0.69, "isotope": "17O", "quadrupole_coupling_size_MHz": 5.91, "highest_NQR_line_MHz": 1.65}, "O2": {"Vzz_1e21_V_per_m2": 5.21, "asymmetry": 0.87, "isotope": "17O", "quadrupole_coupling_size_MHz": 3.22, "highest_NQR_line_MHz": 0.871}, "O3": {"Vzz_1e21_V_per_m2": 8.36, "asymmetry": 0.6, "isotope": "17O", "quadrupole_coupling_size_MHz": 5.18, "highest_NQR_line_MHz": 1.46}, "O4": {"Vzz_1e21_V_per_m2": 7.89, "asymmetry": 0.52, "isotope": "17O", "quadrupole_coupling_size_MHz": 4.89, "highest_NQR_line_MHz": 1.4}, "O5": {"Vzz_1e21_V_per_m2": 8.34, "asymmetry": 0.13, "isotope": "17O", "quadrupole_coupling_size_MHz": 5.16, "highest_NQR_line_MHz": 1.54}, "O6": {"Vzz_1e21_V_per_m2": 9.15, "asymmetry": 0.7, "isotope": "17O", "quadrupole_coupling_size_MHz": 5.66, "highest_NQR_line_MHz": 1.57}, "O7": {"Vzz_1e21_V_per_m2": 8.4, "asymmetry": 0.71, "isotope": "17O", "quadrupole_coupling_size_MHz": 5.2, "highest_NQR_line_MHz": 1.44}, "O8": {"Vzz_1e21_V_per_m2": 5.33, "asymmetry": 0.69, "isotope": "17O", "quadrupole_coupling_size_MHz": 3.3, "highest_NQR_line_MHz": 0.92}, "O9": {"Vzz_1e21_V_per_m2": 8.25, "asymmetry": 0.67, "isotope": "17O", "quadrupole_coupling_size_MHz": 5.11, "highest_NQR_line_MHz": 1.43}, "O10": {"Vzz_1e21_V_per_m2": 8.63, "asymmetry": 0.32, "isotope": "17O", "quadrupole_coupling_size_MHz": 5.34, "highest_NQR_line_MHz": 1.57}}}, "ground_state": {"method": "r²SCAN", "program": "dft", "energy_above_hull_meV_per_atom": 0, "magnetic_order": "none"}, "notes_on_the_results": {"notes": ["By Löwdin's projections, B1's p orbital along the axis of Vzz holds 0.52 electrons, and the two across it 0.63 each on average; B3's p orbital along the axis of Vzz holds 0.60 electrons, and the two across it 0.58 each on average; B4's p orbital along the axis of Vzz holds 0.53 electrons, and the two across it 0.63 each on average. These counts move charge from anions to cations, so they compare only between sites with like neighbours, and to about 0.03 electron. In our tests an imbalance of under 0.2 electron followed the gradient poorly.", "Where the asymmetry is near 1, Vzz's sign and axis say little."]}, "run_times": {"this_property": ["r²SCAN single point with electric field gradients (68 atoms, 75 k-points): 26 s on 16 vCPUs (AMD EPYC).", "r²SCAN single point (68 atoms, 75 k-points): 45 s on 16 vCPUs (AMD EPYC).", "Together these used 19 vCPU-minutes."]}}